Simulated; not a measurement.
{"formula": "SnH3F9", "space_group": "Cc", "property": "electric field gradients and quadrupole couplings", "method": {"name": "r²SCAN+rVV10", "program": "dft", "known_error": "In our tests on 74 crystals, 83 quadrupole couplings of various elements lay typically 10% from the measured ones, and within 25% four times in five, though small ones can be far off."}, "notes": ["The gradients are for atoms at rest. Vzz is the tensor's principal value of largest size. A coupling is the size of eQVzz/h, for the isotope's tabulated quadrupole moment Q (Stone, IAEA, INDC(NDS)-0833, 2021). A site's number counts its element's sites in the structure's order.", "Spin–orbit coupling is left out, which can move the gradients at and beside Sn. In our tests it moved some heavy elements' by next to nothing, and Bi's in Bi₂Se₃ by over half.", "Our tests had no ²H.", "The remaining notes are on the crystal's structure and ground state.", "The gap of a halide in r²SCAN+rVV10 is typically 25 to 35% too narrow, by our tests."], "caution": "Some of these results are doubtful; see the notes after them.", "values": {"sites": {"Sn": {"Vzz_1e21_V_per_m2": -18.2, "asymmetry": 0.79}, "H1": {"Vzz_1e21_V_per_m2": 1.3, "asymmetry": 0.08, "Vzz_axis": "towards a neighbouring F", "isotope": "2H", "quadrupole_coupling_size_MHz": 0.09, "highest_NQR_line_MHz": 0.069}, "H2": {"Vzz_1e21_V_per_m2": 1.41, "asymmetry": 0.08, "Vzz_axis": "towards a neighbouring F", "isotope": "2H", "quadrupole_coupling_size_MHz": 0.097, "highest_NQR_line_MHz": 0.075}, "H3": {"Vzz_1e21_V_per_m2": 2.43, "asymmetry": 0.06, "Vzz_axis": "towards a neighbouring F", "isotope": "2H", "quadrupole_coupling_size_MHz": 0.168, "highest_NQR_line_MHz": 0.129}, "F1": {"Vzz_1e21_V_per_m2": 12.7, "asymmetry": 0.83}, "F2": {"Vzz_1e21_V_per_m2": 14.5, "asymmetry": 0.64}, "F3": {"Vzz_1e21_V_per_m2": 16.8, "asymmetry": 0.44}, "F4": {"Vzz_1e21_V_per_m2": 13.9, "asymmetry": 0.32}, "F5": {"Vzz_1e21_V_per_m2": 62.3, "asymmetry": 0.01}, "F6": {"Vzz_1e21_V_per_m2": 62.7, "asymmetry": 0.01}, "F7": {"Vzz_1e21_V_per_m2": 17.9, "asymmetry": 0.47}, "F8": {"Vzz_1e21_V_per_m2": 15.6, "asymmetry": 0.09}, "F9": {"Vzz_1e21_V_per_m2": 14.1, "asymmetry": 0.37}}}, "structure": {"cell": {"a": 12.511, "b": 7.605, "c": 7.278, "beta": 121.77}, "sites": [["Sn", "4a", 0, 0.2231, 0], ["H", "4a", 0.0174, 0.4501, 0.6845], ["H", "4a", 0.0568, 0.1218, 0.4222], ["H", "4a", 0.2662, 0.3311, 0.1265], ["F", "4a", 0.0194, 0.0392, 0.5287], ["F", "4a", 0.0696, 0.4764, 0.1345], ["F", "4a", 0.0908, 0.1897, 0.3384], ["F", "4a", 0.1648, 0.2105, 0.0309], ["F", "4a", 0.2737, 0.2705, 0.7855], ["F", "4a", 0.283, 0.087, 0.8023], ["F", "4a", 0.3385, 0.4119, 0.2021], ["F", "4a", 0.3575, 0.2171, 0.5133], ["F", "4a", 0.4534, 0.1357, 0.2353]], "relaxed_in": "r²SCAN+rVV10", "starting_structure": "a calculated one from the Alexandria database"}, "ground_state": {"method": "r²SCAN+rVV10", "program": "dft", "energy_above_hull_meV_per_atom": 36, "magnetic_order": "none"}, "notes_on_the_results": {"notes": ["Where the asymmetry is near 1, Vzz's sign and axis say little."]}, "run_times": {"this_property": ["r²SCAN+rVV10 single point with electric field gradients (26 atoms, 5×5×5 k-mesh): 23 s on 16 vCPUs (Intel Xeon)."]}}